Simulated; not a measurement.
{"formula": "CaNbO2N", "space_group": "P2_1/c", "property": "lattice thermal conductivity", "of": {"temperature_K": 300}, "method": {"name": "harmonic phonons by finite displacements in r²SCAN", "program": "Our DFT code for the forces and phonopy 4.13 for the interpolation, with our own scripts for the force constants and sums", "known_error": "In our tests of r²SCAN, 11 of 136 crystals with a measured structure had an imaginary mode, and in 7 crystals whose lowest mode was at 20i to 73i cm⁻¹, VASP's lay within 9 cm⁻¹ of it."}, "structure": {"cell": {"a": 5.52, "b": 5.644, "c": 9.576, "beta": 124.98}, "sites": [["Ca", "4e", 0.234, 0.0441, 0.7469], ["Nb", "2a", 0, 0, 0], ["Nb", "2d", 0.5, 0, 0.5], ["O", "4e", 0.2363, 0.712, 0.448], ["O", "4e", 0.3422, 0.0245, 0.2505], ["N", "4e", 0.1682, 0.2139, 0.4555]], "relaxed_in": "r²SCAN", "starting_structure": "a calculated one from the Materials Project"}, "values": {"conductivity_W_per_m_K": null}, "ground_state": {"method": "r²SCAN", "program": "our DFT code", "energy_above_hull_meV_per_atom": 62, "magnetic_order": "none"}, "notes_on_the_results": {"notes": ["No conductivity was calculated, since the Boltzmann equation needs every phonon to be real.", "There are imaginary modes at 4 of the 8 wavevectors that were calculated. The lowest calculated mode is 335i cm⁻¹ at Γ. It has 43% of its kinetic energy on Nb, 36% on N and 20% on O. N moves furthest. So the crystal would distort at 0 K.", "The remaining notes are on the crystal's structure and ground state.", "At its size, the gap in r²SCAN is typically 20 to 40% too narrow, by our tests, and can be under half the real one."]}, "run_times": {"this_property": ["Our DFT code, r²SCAN single point, 145 runs: from 9 s (20 atoms, 128 k-points) to 91 s (40 atoms, 64 k-points) on 16 vCPUs, summing to 71 min.", "Our DFT code, r²SCAN DFPT permittivity and Born charges with their ground state (20 atoms, 96 k-points, 630-point k-mesh for the density and further k-points of its own for the field's response): 2.6 min on 16 vCPUs (AMD EPYC).", "phonopy, phonon spectrum and thermal properties from given force constants (20 atoms): 6 s on 4 vCPUs (AMD EPYC).", "phonopy, phonon density of states from given force constants (20 atoms): 3 s on 4 vCPUs (AMD EPYC).", "Together these used 20 vCPU-hours."]}}